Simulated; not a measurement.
{"conductor": "Al3Sc (L12)", "boundary": "Σ19 (331)[1-10] symmetric tilt boundary", "disorientation_deg": 26.5, "series": ["The resistance of grain boundaries in Al3Sc (L12): symmetric tilt about [1-10]", "The resistance of the Σ19 (331)[1-10] symmetric tilt boundary in cubic conductors"], "method": "Landauer transmission at zero bias between two semi-infinite perfect crystals, from plane-wave PAW DFT in our DFT code, in r²SCAN, PBEsol and LAK (the meta-GGA of Lebeda, Aschebrock and Kümmel), all on one structure. The junction's potential comes from a slab of 204 atoms, with about 15 Å or more of each crystal, k-points that span 38 Å or more, a Gaussian smearing of 0.1 eV and no search for lower electronic states. The program then solved that slab again with Fermi–Dirac occupations at 300 K, on k-points that it chose for an error of 1% in the resistance (155 inequivalent ones in r²SCAN, where the table of runs counts the first run's). Each crystal's potential comes from a bulk run of its own. The plane waves fade out smoothly around 330 eV in r²SCAN, 300 eV in PBEsol and 570 eV in LAK. The conductance per area, G, is averaged over the electrons' energies at 300 K, with the atoms at rest, and is summed over 357 inequivalent k-points in r²SCAN, which the program refined. With G₁ and G₂ the perfect crystals' ballistic conductances, the specific resistance is 1/G − (1/G₁ + 1/G₂)/2, a formula that takes the arriving electrons' directions to be randomised. 1 fΩ m² is 10⁻¹⁵ Ω m².", "structure_found_by": "The clean boundary is flat, ordered and at 0 K. 620 trials on interatomic potentials, ranked by the learned potential PET-MAD, proposed its forms, at the crystal's own composition. r²SCAN relaxed the best in a periodic bicrystal, whose boundaries are about 13 Å apart, and this is the lowest that ended soundly, or the simplest that ties with it. It was then set between two perfect crystals at r²SCAN's lattice, which were held at the offset of that bicrystal's grains, and r²SCAN relaxed the 18 Å between them again, in a slab with about 7 Å or more of each.", "tests": "On 15 ordered grain boundaries in 11 conductors, 25 Å of each crystal in the slab changed the resistance by at most 0.5%. Relaxing a region about 10 Å thicker around each of those boundaries changed its resistance by at most 2%. As a second code, SIESTA with TBtrans repeated 200 of our smaller ordered boundaries in PBEsol, on the same structures and by the same formula. Of those, 95 had a guest, and 183 were drawn at random. It gave no result on 2 more. Our DFT code's whole resistance differed from SIESTA's by a median 1.3%, and by at most 20%.", "lab_check": "We found no usable measurement of the resistance of a boundary or fault in such a compound. On elemental metals' clean boundaries this method missed its lab check, as in earlier studies, since real polycrystals resisted up to several times as much.", "results": {"r²SCAN": {"specific_resistance_fOhm_m2": 1.67, "conductance_per_fOhm_m2": 0.2899, "perfect_crystal's_ballistic_conductance_per_fOhm_m2": 0.563, "percent_of_channels_reflected": 48.5, "program's_estimate_of_the_k_sum's_error_in_the_conductance_percent": 0.7}, "PBEsol": {"specific_resistance_fOhm_m2": 1.65, "conductance_per_fOhm_m2": 0.2929, "perfect_crystal's_ballistic_conductance_per_fOhm_m2": 0.566, "percent_of_channels_reflected": 48.2, "program's_estimate_of_the_k_sum's_error_in_the_conductance_percent": 0.7}, "LAK": {"specific_resistance_fOhm_m2": 1.7, "conductance_per_fOhm_m2": 0.2876, "perfect_crystal's_ballistic_conductance_per_fOhm_m2": 0.563, "percent_of_channels_reflected": 48.9, "program's_estimate_of_the_k_sum's_error_in_the_conductance_percent": 0.8}}, "range_across_methods_as_percent_of_their_mean": 3.1, "resistivity_that_one_such_boundary_across_a_line_every_10_nm_would_add_uOhm_cm": {"r²SCAN": 16.7, "PBEsol": 16.5, "LAK": 17.0}, "copper_calculated_likewise": {"boundary": "Σ5 (210)[001] symmetric tilt boundary", "specific_resistance_fOhm_m2": {"r²SCAN": 0.142, "PBEsol": 0.14, "LAK": 0.146}, "this_boundary's_over_that": {"r²SCAN": 12, "PBEsol": 12, "LAK": 12}}, "the_boundary": {"about": "In r²SCAN, for the clean boundary in the periodic bicrystal. A bond joins unlike atoms within 3.61 Å. An atom is disturbed if its neighbours lie, as a root mean square, over a tenth of the shortest bond from their places in either grain.", "lattice_constants_A": [4.087, 4.087, 4.087], "energy_J_m2": 1.101, "excess_volume_A3_per_A2": 0.43, "repeat's_area_A2": 72.8, "the_boundary's_plane_is": "no mirror or glide plane", "disturbed_atoms_per_nm2": 33.0, "net_bonds_missing_per_nm2": 8.2, "shortest_distances_A": {"bicrystal": {"Al–Al": 2.63, "Al–Sc": 2.78, "Sc–Sc": 3.85}, "bulk": {"Al–Al": 2.89, "Al–Sc": 2.89, "Sc–Sc": 4.09}}}, "its_electrons": {"method": "r²SCAN", "percent_reflected_at_0.15_eV_below_the_Fermi_level_at_it_and_0.15_eV_above": [48, 49, 48], "least_and_most_Bader_charge_e": {"between_the_crystals": {"Al": [-0.78, -0.11], "Sc": [1.25, 1.35]}, "in_the_lower_crystal": {"Al": -0.43, "Sc": 1.26}}}, "structure": {"repeat_in_the_plane_A": [[5.7793, 0.0, 0.0], [2.8897, 12.5958, 0.0]], "lower_crystal": {"fills_the_heights_below_A": 3.944, "vectors_A": [[5.7793, 0.0, 0.0], [-2.8897, 12.5958, 0.0], [0.0, -3.9776, 0.9375]], "atoms_A": [["Sc", 2.89, 2.711, 4.413], ["Al", 1.445, 1.054, 6.288], ["Al", 4.335, 1.054, 6.288], ["Al", 2.89, 3.374, 7.225]]}, "atoms_between_A": [["Al", 5.779, 2.709, 4.426], ["Al", 7.227, 9.003, 4.417], ["Al", 4.332, 9.003, 4.417], ["Sc", 2.89, 2.717, 4.414], ["Al", 2.89, 11.331, 5.36], ["Al", 1.448, 5.032, 5.364], ["Al", 4.332, 5.032, 5.364], ["Sc", 5.779, 11.332, 5.337], ["Al", 2.89, 7.348, 6.289], ["Al", 1.443, 1.066, 6.298], ["Al", 4.337, 1.066, 6.298], ["Sc", 5.779, 7.341, 6.312], ["Al", 7.217, 9.691, 7.226], ["Al", 4.342, 9.691, 7.226], ["Sc", 5.779, 3.379, 7.254], ["Al", 2.89, 3.368, 7.265], ["Al", 5.779, 12.023, 8.137], ["Sc", 2.89, 12.021, 8.206], ["Al", 4.337, 5.681, 8.206], ["Al", 1.442, 5.681, 8.206], ["Sc", 2.89, 8.021, 9.051], ["Al", 5.779, 8.005, 9.129], ["Al", 4.347, 1.747, 9.143], ["Al", 1.432, 1.747, 9.143], ["Al", 4.364, 10.328, 9.996], ["Al", 7.195, 10.328, 9.996], ["Sc", 2.89, 4.024, 10.138], ["Al", 5.779, 4.035, 10.183], ["Sc", 2.89, 0.042, 10.943], ["Al", 4.394, 6.36, 10.946], ["Al", 7.165, 6.36, 10.946], ["Al", 2.89, 12.58, 11.111], ["Al", 2.89, 8.903, 11.741], ["Sc", 5.779, 8.771, 11.996], ["Al", 4.38, 2.433, 12.065], ["Al", 1.4, 2.433, 12.065], ["Al", 5.779, 6.32, 13.296], ["Sc", 2.89, 6.605, 13.325], ["Al", 4.314, 0.18, 13.409], ["Al", 1.466, 0.18, 13.409], ["Sc", 2.89, 10.469, 14.127], ["Al", 1.522, 4.236, 14.173], ["Al", 4.257, 4.236, 14.173], ["Al", 5.779, 10.626, 14.233], ["Al", 2.89, 1.93, 15.082], ["Sc", 5.779, 1.981, 15.102], ["Al", 4.378, 8.249, 15.086], ["Al", 7.181, 8.249, 15.086], ["Al", 4.331, 12.199, 16.079], ["Al", 7.227, 12.199, 16.079], ["Sc", 5.779, 5.906, 16.093], ["Al", 2.89, 5.936, 16.1], ["Al", 1.45, 3.585, 16.997], ["Al", 4.329, 3.585, 16.997], ["Al", 2.89, 9.87, 16.991], ["Sc", 5.779, 9.883, 17.054], ["Al", 5.779, 1.29, 17.944], ["Sc", 2.89, 1.269, 17.964], ["Al", 7.225, 7.565, 17.961], ["Al", 4.334, 7.565, 17.961], ["Al", 5.779, 5.238, 18.899], ["Al", 7.225, 11.544, 18.899], ["Al", 4.334, 11.544, 18.899], ["Sc", 2.89, 5.242, 18.89], ["Al", 5.779, 9.228, 19.842], ["Al", 4.329, 2.93, 19.839], ["Al", 1.45, 2.93, 19.839], ["Sc", 2.89, 9.224, 19.829], ["Al", 2.89, 0.607, 20.773], ["Al", 4.337, 6.904, 20.77], ["Al", 7.221, 6.904, 20.77], ["Sc", 5.779, 0.608, 20.773], ["Al", 2.89, 4.581, 21.708], ["Al", 4.337, 10.875, 21.71], ["Al", 7.222, 10.875, 21.71], ["Sc", 5.779, 4.584, 21.719]], "upper_crystal": {"fills_the_heights_above_A": 22.185, "vectors_A": [[-5.7793, 0.0, 0.0], [2.8897, -12.5958, 0.0], [0.0, 3.9776, 0.9375]], "atoms_A": [["Sc", 5.779, 9.885, 17.029], ["Al", 7.224, 11.542, 18.904], ["Al", 4.335, 11.542, 18.904], ["Al", 5.779, 9.222, 19.841]]}}, "run_times": ["r²SCAN relaxation between two leads, in our DFT code (132 atoms): 9 s on one H200.", "r²SCAN transmission in our DFT code (204 atoms): 296 s on one H200.", "PBEsol transmission in our DFT code (204 atoms): 217 s on one H200.", "LAK transmission in our DFT code (204 atoms): 629 s on one H200."]}